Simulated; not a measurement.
{"formula": "CaLaSn", "space_group": "I4/mmm", "property": "relaxed structure and formation energy", "method": {"name": "r²SCAN", "program": "dft", "known_error": "On alloys and other crystals with few anions or none in our tests, it missed measured formation enthalpies by 0.05 eV per atom and volumes by 1.5% on average. Its competing phases and elements may have used any of our builds. Put on one zero, their energies agreed within 0.13 meV per atom in nine of ten, but about one magnetic run in fifty ended in another state."}, "notes": ["A learned potential took the relaxation's first steps, and DFT finished it. No distortion of lower symmetry was looked for, except any that an order of spins or orbitals brings, so the crystal may be unstable against one.", "The values with spin–orbit coupling rest on a further run, with no atom moved. All the others leave it out.", "The hull is built from a list of measured and predicted phases of these elements, in the same method. Most of those were relaxed by a learned potential and then loosely by DFT, which in a few left the potential's cell as it was.", "The states at the Fermi level are averaged over about 0.1 eV.", "The formation energy is relative to fcc Ca, double hcp La and grey Sn.", "Our list of phases has no other structure of this formula, so none was compared.", "r²SCAN puts grey tin, the reference for Sn, about 0.1 eV per atom too far below white tin, the metal (against the real difference in Mehl et al., arXiv:2010.07168). So a metal's formation energy can be about 0.1 eV too high for each Sn atom, as our fit to measured intermetallics also finds, with a wide scatter. That changes its energy above the hull only where elemental Sn is a competing phase."], "structure": {"cell": {"a": 4.79, "c": 17.477}, "sites": [["Ca", "4c", 0, 0.5, 0], ["La", "4e", 0, 0, 0.1743], ["Sn", "4e", 0, 0, 0.3637]], "relaxed_in": "r²SCAN", "before_relaxation": {"source": "a guess, made by putting other elements into another crystal's structure, and relaxing or resizing it with learned potentials", "space_group": "I4/mmm", "cell": {"a": 4.76, "c": 17.431}, "sites": [["Ca", "4c", 0, 0.5, 0], ["La", "4e", 0, 0, 0.1774], ["Sn", "4e", 0, 0, 0.3657]]}}, "values": {"formation_energy_eV_per_atom": -0.766, "energy_above_hull_meV_per_atom": 0, "cohesive_energy_eV_per_atom": 3.86, "band_gap_eV": 0.0, "states_at_fermi_level_per_eV_per_atom": 0.29, "unenhanced_sommerfeld_coefficient_mJ_per_K2_per_mol_of_atoms": 0.67, "density_g_per_cm3": 4.93, "volume_Å3_per_atom": 33.41, "magnetic_order": "none", "formation_energy_with_spin_orbit_eV_per_atom": -0.769, "band_gap_with_spin_orbit_eV": 0.0, "states_at_fermi_level_with_spin_orbit_per_eV_per_atom": 0.27, "dimensions_of_bonding": 3, "is_polar": false, "nearest_neighbours_Å": {"La–Sn": 3.31, "Ca–Sn": 3.38}, "neighbours": {"Ca": "4 Sn at 3.38 Å, 4 Ca at 3.39 Å and 4 La at 3.88 Å", "La": "5 Sn (1 at 3.31 and 4 at 3.45 Å) and 4 Ca at 3.88 Å", "Sn": "5 La (1 at 3.31 and 4 at 3.45 Å) and 4 Ca at 3.38 Å"}, "lowest_mixture_of_other_formulas": [{"formula": "Ca2La3Sn3", "space_group": "P6_3/mcm", "share_of_atoms": 0.667, "formation_energy_eV_per_atom": -0.845, "structure_is_from": "Alexandria"}, {"formula": "Ca2Sn", "space_group": "Pnma", "share_of_atoms": 0.25, "formation_energy_eV_per_atom": -0.766, "structure_is_from": "the Materials Project"}, {"formula": "La", "share_of_atoms": 0.083}], "energy_above_that_mixture_meV_per_atom": -11}, "notes_on_the_results": {"notes": ["The relaxed crystal is itself among the listed phases, one built by analogy with a form of PrMgSn.", "No lower state came from starting with parallel or opposed spins.", "It has no gap, as the valence and conduction bands overlap, by at least 0.37 eV.", "With spin–orbit coupling it has no gap, as the valence and conduction bands overlap by at least 0.16 eV. Without it there is none, as they overlap by at least 0.37 eV. The two overlaps come from different k-points, so a change in them needn't all be the coupling's."]}, "run_times": {"relaxation_and_ground_state": ["The learned potential PET-MAD, first guess at the structure, which DFT may not use (6 atoms): 11 s on 4 vCPUs (Intel Xeon).", "r²SCAN single point, 10 runs: from 8 s (6 atoms, 200 k-points, light settings) to 38 s (12 atoms, 100 k-points, spin-polarised, light settings) on 4 vCPUs (AMD EPYC), summing to 3.1 min.", "r²SCAN single point, 2 runs (12 atoms, 100 k-points, spin-polarised, light settings): 7 to 26 s each on 16 vCPUs (AMD EPYC).", "r²SCAN relaxation (6 atoms, 243 k-points, 5 steps): 20 s on 4 vCPUs (AMD EPYC).", "r²SCAN single point with band energies, 2 runs (6 atoms, 243 k-points): 12 s (bands at 6 k-points) and 17 s (bands at 127 k-points) on 4 vCPUs (AMD EPYC).", "r²SCAN single point with band energies (6 atoms, 243 k-points, bands at 346 k-points): 9 s on 16 vCPUs (AMD EPYC).", "r²SCAN single point with density of states (6 atoms, 147 k-points, 1,176-point k-mesh for the density of states): 18 s on 4 vCPUs (AMD EPYC).", "r²SCAN+SOC single point with density of states (6 atoms, 147 k-points, 1,176-point k-mesh for the density of states): 17 s on 16 vCPUs (AMD EPYC).", "r²SCAN+SOC single point with band energies (6 atoms, 147 k-points, bands at 9 k-points): 21 s on 4 vCPUs (AMD EPYC).", "Together these used 35 vCPU-minutes."]}}